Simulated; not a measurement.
{"formula": "RbSn2(PO4)3", "space_group": "R-3", "property": "point defect", "of": {"defect": "Cl on O's site", "site": ["O", "18f", 0.0896, 0.8593, 0.7042]}, "method": {"name": "r²SCAN supercell at one k-point, searched from several starting structures in PBEsol, relaxed in VASP, given its energies by single points in our DFT code, corrected for its size, and set against HSE06's band edges", "program": "VASP 6.6.1 for the supercells' structures, with our DFT code for their energies, our DFT code for the band edges and the permittivity, and pydefect 0.10.1 for the correction", "known_error": "Twenty donors' levels were 0.15 eV from measured ones on average, but the seven deeper than 0.1 eV were 0.4 off and the worst 1.4; formation energies were 0.5 eV off for Schottky and Frenkel pairs, nearly all in halides, and a like calculation of neutral oxygen vacancies was 0.8 eV off. All those tests but the oxygen vacancies' had VASP's energies for the supercells, and not our DFT code's. The cells weren't relaxed again in our DFT code, which would usually change the energies only slightly. A capture's relaxation and emission peak are more sensitive to that."}, "notes": ["The remaining notes are on the crystal's structure and ground state.", "The gap in r²SCAN is typically 20 to 30% too narrow, by our tests."], "caution": "Some of these results are doubtful; see the notes after them.", "values": {"host_band_gap_eV": 5.7, "stable_charges": [1, -1], "transition_levels": [{"charges": "+1/-1", "above_valence_band_eV": 4.54, "below_conduction_band_eV": 1.16}], "formation_energy_with_fermi_level_at_valence_band_top_eV": {"+1": -1.51, "0": 3.2, "-1": 7.57}, "formation_energy_with_fermi_level_in_mid_gap_eV": 1.34, "growth_for_these_energies": {"favours_the_defect": "most", "chemical_potentials_from_elements_at_0_K_eV": {"Cl": -1.7, "O": -3.12}, "in_equilibrium_with": ["solid SnP₂O₇ from the Materials Project", "solid Rb₃SnCl₅ (structure by analogy)", "solid Sn₂P₂O₇ from the Materials Project", "solid Rb₂SnP₄O₁₃ (structure by analogy)"]}, "capture_of_a_carrier": {"charge_before": -1, "captures": "hole", "zero_phonon_line_eV": 4.37, "relaxation_energy_eV": 1.55, "mean_phonon_energy_meV": 63, "huang_rhys_factor": null, "classical_barrier_to_nonradiative_capture_eV": null, "emission_peak_if_radiative_eV": 2.82, "emission_width_at_300_K_eV": 0.8}}, "structure": {"cell": {"a": 8.332, "c": 24.115}, "sites": [["Rb", "3a", 0, 0, 0], ["Rb", "3b", 0, 0, 0.5], ["Sn", "6c", 0, 0, 0.1493], ["Sn", "6c", 0, 0, 0.3443], ["P", "18f", 0.0017, 0.2894, 0.2505], ["O", "18f", 0.0299, 0.8265, 0.0955], ["O", "18f", 0.0392, 0.2174, 0.1965], ["O", "18f", 0.0743, 0.8557, 0.3964], ["O", "18f", 0.0896, 0.8593, 0.7042]], "relaxed_in": "r²SCAN", "starting_structure": "a measured one from the Crystallography Open Database"}, "ground_state": {"method": "r²SCAN", "program": "our DFT code", "energy_above_hull_meV_per_atom": 0, "magnetic_order": "none"}, "notes_on_the_results": {"notes": ["Charges from +1 to −1 were calculated, in a supercell of 108 atoms whose images lie 9.4 Å apart. There, at one mean-value k-point, away from Γ, VASP relaxed 13 defect structures with PBEsol, and then, with r²SCAN, the best at each charge that the defect held. A relaxation stops, often at its first step in the second functional, once it is predicted to gain under 4 meV more in the first or 8 meV in the second, and that gain is counted. One that runs out of steps may have up to 50 meV left. The size correction (after Kumagai and Oba) uses a static permittivity of 6.7. Of three sites it is on the one that is lowest at a charge of +1, by 0.07 and 0.24 eV in PBEsol. Its other charges were started only there, and on another site its levels may differ. Of the four sites that O has, only three were calculated.", "Aligned by the mean electrostatic potential, HSE06's valence-band top lies 0.86 eV below r²SCAN's, and its conduction-band bottom 0.28 eV above r²SCAN's, whose gap is 4.56 eV with the supercell's settings. These values leave out spin–orbit coupling, which hardly changes the ground state's gap. Unless it is said below, a deep level stays put while those edges move, so its depth changes by that edge's shift.", "The formation energies and levels are from single points in our DFT code with r²SCAN, at the same k-point, on the structures that VASP relaxed: the perfect cell's and the defect's at charges of +1, 0 and −1. The elements' energies are our DFT code's too, as the chemical potentials are. The structures, the spins, the orbitals that decide which states count and the relaxation that follows a capture are VASP's. So are r²SCAN's own gap and band edges above, and the energy by which the perfect crystal traps a carrier, which therefore compares only roughly with the energies here.", "The level (+1/−1) takes more than one electron at once (negative U), and there the charge 0 lies 0.17 eV higher.", "At a charge of +1, it has 1 P at 2.06 Å and 1 Sn at 2.56 Å, where O had 1 P at 1.54 Å and 1 Sn at 2.04 Å, and lies 0.5 Å off the site. At a charge of −1, it has 1 P at 1.98 Å, where O had 1 P at 1.54 Å and 1 Sn at 2.04 Å (of which 1 Sn is now 2.93 Å away), and lies 0.9 Å off the site, and 2 O atoms have moved 1.0 to 1.2 Å off their sites.", "At a charge of −1 the defect can capture a hole from the valence-band top, which frees 4.37 eV. The atoms then move, by 5.7 amu^½ Å in mass-weighted distance, and give 1.55 eV to phonons, so the emission peaks at 2.82 eV. Of that relaxation, 0.33 eV is the correction for the cell's size, mostly for the ions' polarisation beyond it. The motion and its forces are only those within the cell. By the forces that set off that motion, the phonons' mean energy is 63 meV. That makes the band 0.73 eV wide at half its height in the cold, and 0.80 eV at 300 K. The classical barrier to capture and the Huang–Rhys factor are too sensitive to the small forces that were left on the initial structure to be given. Any error in HSE06's gap passes into these energies. This capture is at the level (0/−1), 4.37 eV above the valence-band top and 1.34 eV below the conduction-band bottom. That isn't among the levels above, since the state at a charge of 0 misses being stable by 0.17 eV where it comes nearest. In that state, with one unpaired electron and 48% of the atoms' spin on one Sn, it has 1 P at 2.01 Å, where O had 1 P at 1.54 Å and 1 Sn at 2.04 Å (of which 1 Sn is now 2.87 Å away), and lies 0.8 Å off the site. Stiff modes rule the phonons' mean energy, and far softer ones the atoms' motion, so a Huang–Rhys factor made from that energy couldn't be trusted. The hole is taken from its band's edge, though by this method it first traps itself in this crystal, by 0.92 eV, which would lower the zero-phonon line by as much. In our tests in GaN, this method's emission peaks were 0.15 to 0.9 eV too low.", "Cl₂ and O₂ are taken as no richer than at 1000 K and 1 bar, and all else is at 0 K. With the Fermi level less than 1.51 eV above the valence-band top its energy is below zero, so it would form until it had pushed the Fermi level back. The supercell's shape and volume were held, and the strain around this Cl reaches its images, so the formation energies may be too high or too low.", "Only the nearest neighbours are listed, so longer bonds may be left out. HSE06 often makes so wide a gap too narrow, by a few tenths of an eV or, in the widest, by over 2 eV, so levels may lie further from one edge or both than is given, and one just inside the true gap may be missed. The edges' error also passes into the formation energies of charged states, and of those with a shallow or localised carrier."]}, "run_times": {"this_property": ["Our DFT code, r²SCAN single point (36 atoms, 25 k-points): 11 s on 4 vCPUs (AMD EPYC).", "Our DFT code, HSE06 single point (36 atoms, 16 k-points): 59 s on 16 vCPUs (AMD EPYC).", "Our DFT code, r²SCAN single point with band energies (36 atoms, 50 k-points, bands at 4 k-points): 9 s on 16 vCPUs (AMD EPYC).", "Our DFT code, r²SCAN DFPT Γ-point phonons, permittivity and Born charges with their ground state (36 atoms, 25 k-points, further k-points of its own for the field's response): 83 s on 16 vCPUs (AMD EPYC).", "pydefect, finite-size charge corrections, 13 runs: 2 to 3 s each on 4 vCPUs (AMD EPYC), summing to 34 s.", "Our DFT code, r²SCAN single point, 4 runs (108 atoms, 1 k-point): from 40 s (charged cell) to 2.2 min (spin-polarised) on 4 vCPUs (Intel Xeon), summing to 6.0 min.", "Its runs, timed or not, include those on the perfect crystal, and any on an element, but not those behind its hull of competing phases."]}}